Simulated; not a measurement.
{"formula": "Tl3Sc2US6", "space_group": "C2/m", "property": "band gap", "method": {"name": "HSE06, without phonons or spin–orbit coupling", "program": "dft", "known_error": "We have no test on such magnets, and in our tests on four magnetic dioxides of actinides HSE06 missed the measured gap by 0.3 eV on average."}, "notes": ["Whether the gap is direct is judged in the zone of the magnetic cell, which is twice as large as the crystal's primitive cell and folds its bands.", "Spin–orbit coupling, which is left out, may narrow or close this gap.", "In our tests on 202 insulators with thallium, it took 0.15 eV off the gap in the median, and up to 1.0.", "HSE06 with spin–orbit coupling isn't set up here for magnets.", "The remaining notes are on the crystal's structure and ground state.", "A partly filled 5f shell has several states in r²SCAN, and a calculation can end in one that is up to 0.1 eV per atom above the lowest, with another gap and another ranking of the magnetic orders.", "The ground state's moments on uranium are the spins alone, without the orbital moments that spin–orbit coupling brings. The real moments on uranium, and their order, may be quite different, or they may vanish.", "r²SCAN puts the filled 5f levels of uranium too high and the empty ones too low, so the real gap may be much wider than r²SCAN's.", "The ground state's two gaps alone don't show whether spin–orbit coupling has inverted the bands.", "r²SCAN can choose the wrong magnetic order, or give one to a crystal that really has none."], "values": {"band_gap_eV": 0.93, "gap_type": "indirect, but nearly direct", "least_direct_gap_eV": 0.94, "band_gap_with_spin_orbit_eV": null}, "structure": {"cell": {"a": 6.756, "b": 11.679, "c": 7.856, "beta": 106.6}, "sites": [["Tl", "2a", 0, 0, 0], ["Tl", "4g", 0, 0.3355, 0], ["Sc", "4h", 0, 0.1665, 0.5], ["U", "2d", 0, 0.5, 0.5], ["S", "4i", 0.2118, 0, 0.6899], ["S", "8j", 0.24, 0.3242, 0.6931]], "relaxed_in": "r²SCAN", "starting_structure": "a calculated one from the Alexandria database"}, "ground_state": {"method": "r²SCAN", "program": "dft", "energy_above_hull_meV_per_atom": 23, "band_gap_eV": 0.42, "band_gap_with_spin_orbit_eV": 0.28, "magnetic_order": "antiferromagnetic"}, "run_times": {"this_property": ["HSE06 single point with band energies (24 atoms, 12 k-points, bands at 3 k-points, spin-polarised): 24 min on 16 vCPUs (Intel Xeon).", "HSE06 single point with band energies (24 atoms, 12 k-points, bands at 3 k-points, spin-polarised): 7.2 min on 32 vCPUs (Intel Xeon).", "PBEsol+U single point, 2 runs (24 atoms, 9 k-points, spin-polarised): 35 s to 1.7 min each on 4 vCPUs (Intel Xeon).", "PBEsol+U search for the lowest filling of the orbitals (24 atoms, 9 k-points, spin-polarised, light settings): 47 s on 4 vCPUs (Intel Xeon).", "Together these used 10 vCPU-hours."]}}